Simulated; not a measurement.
{"formula": "Co3Al2B2", "space_group": "Cmmm", "property": "surface energy and work function", "of": {"face": "(0 6 1)", "termination": "B, with Co at 0.16 Å beneath it as cut"}, "method": {"name": "r²SCAN on a slab", "program": "dft", "known_error": "In our r²SCAN tests on four faces of Fe and Ni, work functions were 0.25 to 1.0 eV too low, and Fe's mean surface energy matched measurement; other magnets' are untested."}, "notes": ["Those differ slightly, which adds to the error of any difference between the runs, and can by itself fail a check.", "The slab was started in the crystal's magnetic order, and no other was tried at the face.", "The surface stress is rough: in our test on one face of a metal, it went from 0.8 to 1.9 N/m with the mesh and the thickness.", "The moments are sizes, for each element's outermost atoms, however deep those lie. Each is within a sphere whose radius is about 0.4 of its atom's shortest bond, so a change in that bond at the face changes the value by that alone.", "The slab is bare and stoichiometric. A learned potential (PET-OMat) chose its cut and starting positions, from which r²SCAN relaxed it. A reconstruction may have been missed, and no other thickness was tried.", "The remaining notes are on the crystal's structure and ground state.", "r²SCAN puts the magnetic metals Cr, Fe and Co too low in energy beside many of their compounds, so one that has been made can seem unstable, most of all where that element is among its competing phases.", "r²SCAN can give a metal moments that are too large, or that the real one lacks, and can choose the wrong order."], "values": {"surface_energy_J_per_m2": 1.78, "work_function_eV": 4.81, "tensile_surface_stress_averaged_over_directions_N_per_m": 3.5, "outer_atoms_move_out_from_slab_middle_A": {"B": -0.12}, "moment_within_spheres_of_topmost_atoms_μB": {"Co": 1.12}, "their_moment_within_spheres_in_the_crystal_μB": {"Co": 0.78}}, "structure": {"cell": {"a": 2.96, "b": 16.533, "c": 2.763}, "sites": [["Co", "2a", 0, 0, 0], ["Co", "4i", 0, 0.1819, 0], ["Al", "4j", 0, 0.4176, 0.5], ["B", "4j", 0, 0.279, 0.5]], "relaxed_in": "r²SCAN", "starting_structure": "a calculated one, made by putting other elements into a structure from the Materials Project or the Crystallography Open Database and relaxing it with the learned potential PET-OMat", "slab": {"atoms": 42, "thickness_A": 11.7, "surface_cell": {"a": 2.96, "b": 11.8, "gamma": 82.8}}}, "ground_state": {"method": "r²SCAN", "program": "dft", "energy_above_hull_meV_per_atom": 46, "magnetic_order": "ferromagnetic"}, "notes_on_the_results": {"notes": ["The cut breaks 23.1 Co–Al (2.44 to 2.61 Å), 17.3 Co–B (2.12 to 2.13 Å), 14.4 Co–Co (2.69 to 2.76 Å), 8.7 Al–Al (2.72 to 2.76 Å) and 5.8 Al–B (2.29 Å) bonds per nm², for the two new faces together."]}, "run_times": {"this_property": ["The learned potential PET-OMat, first guess at the structure, which DFT may not use (7 atoms): 15 s on 4 vCPUs (AMD EPYC).", "The learned potential PET-OMat, screening and relaxations of candidate slabs, 3 runs (at most 96 atoms): from 29 s (1 face) to 3.9 min (14 faces) on 16 vCPUs (AMD EPYC), summing to 5.3 min.", "r²SCAN relaxation in a fixed cell (42 atoms, 52 k-points, spin-polarised, cell with vacuum, 6 steps): 2.0 min on 16 vCPUs (AMD EPYC).", "r²SCAN relaxation in a fixed cell (14 atoms, 182 k-points, spin-polarised, cell with vacuum, 5 steps): 58 s on 4 vCPUs (Intel Xeon 6975P-C).", "r²SCAN single point (42 atoms, 95 k-points, spin-polarised, cell with vacuum): 2.2 min on 16 vCPUs (AMD EPYC).", "r²SCAN single point, 2 runs (spin-polarised): 43 s (7 atoms, 3,040 k-points) and 80 s (14 atoms, 380 k-points, cell with vacuum) on 4 vCPUs (Intel Xeon 6975P-C).", "r²SCAN single point (7 atoms, 3,230 k-points, spin-polarised): 13 min on 4 vCPUs (AMD EPYC).", "r²SCAN relaxation in a fixed cell, 2 runs (spin-polarised, cell with vacuum): 1.9 min (56 atoms, 42 k-points, 6 steps) and 1.9 min (28 atoms, 70 k-points, 10 steps) on 16 vCPUs.", "r²SCAN single point, 4 runs (spin-polarised): from 28 s (7 atoms, 3,220 k-points) to 3.1 min (56 atoms, 80 k-points, cell with vacuum) on 16 vCPUs (AMD EPYC), summing to 5.3 min.", "Together these used 6.0 vCPU-hours.", "These runs were for 4 cuts of its faces together."]}}